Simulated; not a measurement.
{"formula": "La2MgNi16", "space_group": "R3m", "property": "magnetic ground state among collinear orders", "method": {"name": "r²SCAN", "program": "dft", "known_error": "On metals of V to Ni other than oxides and halides in our tests, it told rightly whether a magnet has a net moment or is an antiferromagnet in 82 of 96, made strong magnets' net moments 14% too large on average, and gave moments to 13 of 22 that have no magnetic order. Its competing phases and elements may have used any of our builds. Put on one zero, their energies agreed within 0.13 meV per atom in nine of ten, but about one magnetic run in fifty ended in another state."}, "notes": ["The moments are spins alone, and a site's is that within a sphere whose radius is about 0.4 of its atom's shortest bond.", "A label such as La1 counts that element's sites, in the structure's order.", "Moments that are too large can reverse the polarisation's sign, as they do in iron.", "In our tests r²SCAN made most magnetic metals' net moments too large, a few by over half. A weak moment can be several times too large, and even a large one may not be real."], "caution": "Some of these results are doubtful; see the notes after them.", "values": {"magnetic_order": "ferromagnetic", "kind_of_order_is_decided_in_this_method": true, "net_moment_μB_per_formula_unit": 6.94, "magnetisation_T": 0.33, "site_moments_μB": {"La1": -0.09, "La2": -0.11, "Ni1": 0.49, "Ni2": 0.5, "Ni3": 0.49, "Ni4": 0.53, "Ni5": 0.57}, "spin_polarisation_at_fermi_level_percent": -67, "list_of_orders": [{"order": "parallel spins", "energy_meV_per_magnetic_atom": 0}, {"order": "spins opposed in none of the Ni4–Ni5 pairs at 2.37 Å and all at 2.40 Å (0.4 μB on Ni)", "energy_meV_per_magnetic_atom": 28}, {"order": "spins opposed in all of the Ni4–Ni5 pairs at 2.37 Å and none at 2.40 Å (0.4 μB on Ni)", "energy_meV_per_magnetic_atom": 30}, {"order": "no moments", "energy_meV_per_magnetic_atom": 35}]}, "structure": {"cell": {"a": 8.389, "c": 12.143}, "sites": [["La", "3a", 0, 0, 0], ["La", "3a", 0, 0, 0.3103], ["Mg", "3a", 0, 0, 0.5682], ["Ni", "3a", 0, 0, 0.7633], ["Ni", "9b", 0.164, 0.836, 0.8348], ["Ni", "9b", 0.1681, 0.8319, 0.1493], ["Ni", "9b", 0.1689, 0.8311, 0.4915], ["Ni", "18c", 0.0405, 0.3741, 0.326]], "relaxed_in": "r²SCAN", "starting_structure": "a calculated one from the Alexandria database"}, "ground_state": {"method": "r²SCAN", "program": "dft", "energy_above_hull_meV_per_atom": 30}, "notes_on_the_results": {"notes": ["By their coarse meshes of k-points, the list's energies can be several meV off.", "The polarisation is averaged over about 0.1 eV, and is negative since it favours the minority spin.", "This is the lowest state found from 31 collinear starts. The list's distances and energies, per Ni, are from rougher runs with fewer k-points, on the structure relaxed from parallel spins. With the two compared states relaxed and with the full k-points, the best other state lies 27 meV per Ni higher."]}}